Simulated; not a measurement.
{"step": "CH3CH(CH3)OH* → CH3CH(CH3)O* + H*", "covered_by": "O*, 10 in the cell, or 9.8 a nm²", "face": "Ru(0001)", "about": "Part of a network of reactions for the thermal atomic layer deposition of Ru on itself. The slab was cut from the crystal at rev-vdW-DF2's lattice (a = 2.711, c = 4.276 Å), and is 6.4 Å thick, with its lowest 50% of atoms held. In rev-vdW-DF2's tests of this slab with Cl, CO and an adatom, a finer k-mesh than the energies' moved an energy of adsorption by up to 0.01 eV (0.5%), a wider cell (where the site was the same) by 0.01 eV (0.6%), and more held layers by 0.07 eV (3.3%), where the percentages are of those energies' mean size.", "method": "Plane-wave PAW DFT in our DFT code. rev-vdW-DF2 made the structures and vibrations, from starts that learned potentials proposed, and r²SCAN+rVV10, optB88-vdW and RPBE are single points on those structures. optB88-vdW is close kin to rev-vdW-DF2, so their agreement shows little. RPBE has no dispersion, so it binds large fragments too weakly, to the slab and to each other. A star marks what is adsorbed. Energies are electronic, with no zero-point energy unless they say so. PET-MAD ran with D3 dispersion. The slab is Ru64, with its lowest 32 atoms held, in a cell of 1.02 nm² by 25 Å, with a dipole correction. Its k-mesh is 2×2 shifted for structures and 3×3 shifted for energies, which are extrapolated from a Gaussian smearing of 0.2 eV. Each energy had a search for lower electronic states. rev-vdW-DF2's also tested for a magnet, and the other methods have spin only where it found one. In a bond or a structure the slab's atoms are marked (s) and the layer's (l), and z is from the slab's highest atom under the layer alone. Atoms count as bonded within 1.22 times the sum of their covalent radii plus 0.1 Å, and hollows of different stacking aren't told apart. Wavenumbers are with the slab held still, so by the reduced mass the stretch of a bond to one of its atoms is too low, by up to about half where that atom is much the lighter. The layer is held still too, so the stretch of a heavy atom's bond to one of its light atoms can be several times too low. The layer's copies are spectators, and whatever the equation names is added to them. Every structure has that same count, which stay whole on the slab but are arranged anew, and its energy is taken against the layer alone, as its own search arranged it, which needn't be the lowest way. What is added can squeeze the spectators into the rest of a small cell, which can cost more than on a wide face at this coverage. Only a metal atom that is added, bare or in a complex, may bond to spectators, and not if one of its ligands is their like. Any other bond to one counts as another species, and so as another step. Whether such a layer would form, or last at a process's temperature, isn't tested here. Each reactant and product is at its lowest found, in a cell of its own with the whole layer.", "the_layer_alone_in_rev-vdW-DF2": {"copies_by_their_bonds": {"O to 3 Ru": 10}}, "search": "The learned potential PET-MAD began 18 scans and 40 guesses with the bonds half made, tried tops in 80 further arrangements of the spectators, and refined the lowest. DFT tried 2 of its lowest paths, and a lower one may exist. Moves between sites, of the spectators too, are taken to be faster than the step.", "known_errors": ["Against 15 barriers of small molecules on Ru, Rh, Ir and NiAl, derived from measurements (three are those of functionals that match molecular beams, one of them RPBE), the mean absolute error was 0.41 eV (46% of the mean size) in rev-vdW-DF2, 0.50 (55%) in r²SCAN+rVV10, 0.35 (39%) in optB88-vdW and 0.16 (18%) in RPBE. On average rev-vdW-DF2 put the 7 from the gas 0.56 eV (77%) too low, the 5 splittings on the surface 0.29 eV (31%) too low and the 3 recombinations 0.28 eV (22%) too high. In rev-vdW-DF2, 29 differences between them of over 0.2 eV (0.87 on average) were 58% off, and 86% had the right sign. So rev-vdW-DF2 missed our pass mark (0.2 eV and 25%, with differences under 50% off and 85% right in sign). RPBE met it. Trends between faces are barely tested. No measured case had a halogen, a precursor or a large ligand, or was on Mo or a silicide.", "That check is of clean faces. Among spectators only two values were checked, water's binding among O on Ru and CO's barrier to burning among O on Rh (with 0.44 of a layer, against the measured 0.5), and the mean absolute error was 0.18 eV (20% of the mean size) in rev-vdW-DF2, 0.33 (37%) in r²SCAN+rVV10, 0.18 (21%) in optB88-vdW and 0.27 (30%) in RPBE. These are too few for a pass.", "A lower arrangement may exist. A fragment that is no step's reactant has seldom had such a start.", "Of 161 random states and tops on covered faces, a search twice as long from another seed found one lower by over 0.1 eV for 29 (18%), by 1.12 eV at most, and only a higher one for 25. It found one for 1 of the 2 that had none.", "In 14 random cases with no spin in the narrower cells, VASP's r²SCAN+rVV10 gave the saddles' heights over their two ends within 0.008 eV of this program's on average (1.0% of their mean size), and 0.04 eV at worst."], "outcome": "The top is a saddle that was converged on DFT's forces, with a negative curvature along its mode. DFT relaxations from its two sides gave the structures before and after it. Those could stop at 0.05 eV/Å, so either may be a shelf and no true minimum.", "top_above_the_reactants_eV": {"covered": {"rev-vdW-DF2": 1.28, "r²SCAN+rVV10": 1.45, "optB88-vdW": 1.35, "RPBE": 1.36, "range": "0.17 eV, 12% of their mean size (0.17 eV without RPBE)"}, "clean": {"rev-vdW-DF2": 0.7, "r²SCAN+rVV10": 0.75, "optB88-vdW": 0.75, "RPBE": 0.87}}, "top_above_the_free_molecule_eV": {"covered": {"rev-vdW-DF2": 0.05, "r²SCAN+rVV10": -0.01, "optB88-vdW": 0.02, "RPBE": 1.12, "range": "1.13 eV, 377% of their mean size (0.06 eV without RPBE)", "signs": "too near zero to tell"}, "clean": {"rev-vdW-DF2": -0.22, "r²SCAN+rVV10": -0.36, "optB88-vdW": -0.22, "RPBE": 0.84}}, "rise_of_the_top_from_the_clean_face_eV": {"rev-vdW-DF2": 0.26, "r²SCAN+rVV10": 0.34, "optB88-vdW": 0.23, "RPBE": 0.27, "range": "0.11 eV, 40% of their mean size (0.11 eV without RPBE)", "signs": "agree"}, "rates": {"about": "By transition-state theory, at kT/h over the highest in free energy of the top and the two sides, with no tunnelling, diffusion or count of equivalent paths. Where two fragments meet, a constant is per site, and is to be multiplied by both coverages. The adsorbate's atoms vibrate harmonically on a rigid slab, with imaginary modes and those under 50 cm⁻¹ raised to that, which understates the entropy of what is loosely bound. They leave out the layer's own vibrations and the entropy of its arrangements. The products apart have no energy here, so no rise to them is counted.", "°C": [200, 300, 400], "forward": {"rev-vdW-DF2_zero_point_change_to_the_top_eV": -0.21, "rev-vdW-DF2_prefactor_over_the_top_at_300_°C_per_s": "2.3e+12", "log10_rate_constant_per_s": {"rev-vdW-DF2": [1.0, 3.0, 4.5], "r²SCAN+rVV10": [-0.9, 1.5, 3.2], "optB88-vdW": [0.2, 2.4, 3.9], "RPBE": [0.1, 2.3, 3.9], "range": [1.9, 1.5, 1.3], "range_without_RPBE": [1.9, 1.5, 1.3]}}, "from_the_gas": {"about": "Of an ideal gas that is trapped at every collision, and then either leaves or takes this step, on 15 sites a nm². It assumes a free way to where the path begins, which may be a ready hole in the layer, so the real chance may be orders of magnitude lower.", "collisions_per_site_and_s_at_10_Pa": [10000.0, 9500.0, 8700.0], "log10_chance_per_collision_if_the_way_in_is_free": {"rev-vdW-DF2": [-3.1, -3.2, -3.2], "r²SCAN+rVV10": [-2.5, -2.7, -2.8], "optB88-vdW": [-2.8, -2.9, -3.0], "RPBE": [-14.6, -12.6, -11.2], "range": [12.1, 9.9, 8.4], "range_without_RPBE": [0.6, 0.5, 0.4]}}}, "in_rev-vdW-DF2": {"apart": {"CH3CH(CH3)OH*": "O to 1 Ru", "H*": "H to 3 Ru"}, "along_the_path": {"before": {"eV_against_the_top_on_the_structures_mesh": -1.25, "parting_O11–H12_Å": 0.98, "bonded": "O to 1 Ru"}, "top": {"eV_against_the_top_on_the_structures_mesh": 0.0, "parting_O11–H12_Å": 1.53, "bonded": "O to 1 Ru; H to 2 Ru"}, "after": {"eV_against_the_top_on_the_structures_mesh": -0.34, "parting_O11–H12_Å": 2.29, "bonded": "O to 1 Ru; H to 3 Ru"}}, "at_the_top": {"bonds_to_the_slab_Å": {"O11–Ru(s)": [2.03], "H12–Ru(s)": [1.9, 1.99]}, "own_bonds_Å": {"C1–C5": 1.52, "C5–C7": 1.52, "C5–O11": 1.45}, "bader_charge_e": -0.24, "bader_charges_e": {"C1": 0.02, "C5": 0.45, "C7": 0.02, "O11": -0.92}, "work_function_eV": {"the_layer_alone": 6.38, "with_it": 5.87}, "wavenumbers_cm-1": "1000i 39 60 93 146 178 207 223 282 390 412 508 543 813 879 906 913 987 1067 1100 1146 1286 1290 1345 1362 1422 1429 1437 1453 2908 2947 2951 3014 3021 3031 3041", "to_the_nearest_spectators_Å": ["H9–O(l) 2.33", "H2–O(l) 2.53", "H12–O(l) 2.70"], "structure_Å": "C1 0.00 0.00 3.84; H2 0.92 -0.02 3.25; H3 0.14 -0.67 4.70; H4 -0.17 1.02 4.21; C5 -1.20 -0.46 3.03; H6 -1.02 -1.48 2.63; C7 -2.49 -0.43 3.83; H8 -2.69 0.58 4.20; H9 -3.35 -0.76 3.22; H10 -2.40 -1.11 4.69; O11 -1.36 0.46 1.92; H12 -0.11 0.86 1.14; Ru(s) -1.52 0.17 -0.09; Ru(s) 1.22 0.18 -0.03; O(l) -4.23 -1.39 1.16; O(l) 1.25 -1.41 1.17; O(l) 2.59 0.98 1.21"}}, "doubts": ["The barrier to getting through the layer from the gas has no estimate here, and may be what limits this step."], "run_times": ["a search for a fragment's layers with the learned potential PET-MAD (82 atoms): 707 s on 16 vCPUs (AMD EPYC).", "anneals by molecular dynamics, and relaxations with a learned potential, and not DFT (74 atoms): 107 s on one shared H100.", "relaxations with a learned potential, and not DFT (74 atoms): 1 s on one shared H100.", "rev-vdW-DF2 relaxation of a slab in our DFT code, 4 runs (74 atoms): 36 to 42 s each on 16 vCPUs (AMD EPYC).", "rev-vdW-DF2 single point on a slab in our DFT code, with a search for lower electronic states, 4 runs (74 to 86 atoms): 19 to 323 s each on 16 vCPUs (AMD EPYC).", "a search for a fragment's poses with the learned potential PET-MAD (76 atoms): 499 s on 16 vCPUs (AMD EPYC).", "a search for a step's saddles with the learned potential PET-MAD, 2 runs (76 to 86 atoms): 383 to 1,384 s each on 16 vCPUs (AMD EPYC, Intel Xeon).", "a search for a fragment's poses among spectators with the learned potential PET-MAD (86 atoms): 368 s on 16 vCPUs (AMD EPYC).", "rev-vdW-DF2 search for a saddle and its ends in our DFT code, with the learned potential PET-MAD choosing the steps (86 atoms): 1,126 s on 16 vCPUs (Intel Xeon).", "r²SCAN+rVV10 single point on a slab in our DFT code, with a search for lower electronic states, 2 runs (74 to 86 atoms): 116 to 240 s each on 16 vCPUs (AMD EPYC).", "optB88-vdW single point on a slab in our DFT code, with a search for lower electronic states, 2 runs (74 to 86 atoms): 38 to 99 s each on 16 vCPUs (AMD EPYC).", "RPBE single point on a slab in our DFT code, with a search for lower electronic states, 2 runs (74 to 86 atoms): 33 to 50 s each on 16 vCPUs (AMD EPYC).", "rev-vdW-DF2 force constants of an adsorbate by finite differences in our DFT code, 2 runs (86 atoms): 755 to 1,299 s each on 16 vCPUs (Intel Xeon)."]}